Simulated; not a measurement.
{"formula": "ZrNbO4F", "space_group": "P222_1", "property": "lattice thermal conductivity", "of": {"temperature_K": 600}, "method": {"name": "the phonons' Boltzmann equation by relaxation times, with three-phonon and isotope scattering, and wave-like tunnelling between branches, on forces from r²SCAN", "program": "The DFT code and phono3py 4.13, with our own scripts for the force constants", "known_error": "In our tests near 300 K, some in PBEsol, crystals that were too anharmonic for this method or had imaginary modes came out at 0.3 to 4 times the measured value."}, "notes": ["The crystal is taken as perfectly ordered, and any mixing of its elements on one kind of site, as in a solid solution, would usually lower the conductivity, and greatly if their masses differ widely.", "An element's sites are numbered in the order in which the structure lists them.", "Wavevectors q are in the reciprocal axes of the conventional cell.", "The remaining notes are on the crystal's structure and ground state.", "In a wide-gap oxide of Ti, V, Nb, Ta, Mo or W, the gap in r²SCAN is typically 0 to 15% below the measured edge of absorption, by our tests."], "caution": "Some of these results are doubtful; see the notes after them.", "structure": {"cell": {"a": 4.147, "b": 6.215, "c": 7.241}, "sites": [["Zr", "2c", 0, 0.4548, 0.25], ["Nb", "2a", 0.9051, 0, 0], ["O", "2a", 0.4809, 0, 0], ["O", "2c", 0, 0.1103, 0.25], ["O", "4e", 0.0151, 0.3097, 0.5554], ["F", "2d", 0.5, 0.4361, 0.25]], "relaxed_in": "r²SCAN", "starting_structure": "a calculated one, made by putting other elements into a structure from the Materials Project or the Crystallography Open Database and relaxing it with the learned potential PET-OMat"}, "values": {"conductivity_W_per_m_K": null}, "ground_state": {"method": "r²SCAN", "program": "dft", "energy_above_hull_meV_per_atom": 37, "magnetic_order": "none"}, "notes_on_the_results": {"notes": ["The conductivity isn't settled, since the fitted force constants give imaginary phonons, among them one of 16i cm⁻¹ at q = (1/2, 1/2, 0) (in the Brillouin zone of P222_1), with 82% of its kinetic energy on O (39% on O1 and 33% on O2) and 15% on F, so the crystal may be unstable at 0 K in this method, though the error from the fit or the k-points can be as large in a soft mode.", "With the imaginary modes simply left out, phono3py gives 2.4 W/(m K) at 600 K, as a mean over directions, with principal values from 2.1 to 2.8. That is by relaxation times and tunnelling, and without four-phonon scattering. It may be far off, and counts as no value. In our test in DFT, five real crystals with modes of up to 110i cm⁻¹ came out at 0.3 to 1.9 times their measured conductivities.", "A separate calculation of its harmonic spectrum, by frozen waves, found no imaginary mode at its own wavevectors."]}, "run_times": {"this_property": ["Drawing of randomly displaced supercells: 2 s on 4 vCPUs (AMD EPYC).", "r²SCAN single point, 30 runs: from 14 s (42 atoms, 6 k-points) to 34 s (42 atoms, 2×2×2 k-mesh) on 4 vCPUs, summing to 9.3 min.", "r²SCAN single point, 74 runs: from 7 s (70 atoms, 4 k-points) to 20 s (56 atoms, 2×2×2 k-mesh) on 16 vCPUs (AMD EPYC), summing to 12 min.", "r²SCAN DFPT permittivity and Born charges with their ground state (14 atoms, 48 k-points, further k-points of its own for the field's response): 33 s on 4 vCPUs (Intel Xeon 6975P-C).", "phono3py, harmonic phonons, after a fit of force constants to given forces (14 atoms, 539 q-points): 71 s on 16 vCPUs (AMD EPYC).", "phono3py, phonon Boltzmann transport by relaxation times with three-phonon scattering, after a fit of force constants to given forces (14 atoms, 539 q-points): 2.9 min on 16 vCPUs (AMD EPYC).", "Together these used 5.1 vCPU-hours."]}}